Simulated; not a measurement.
{"property": "core-level binding energies and their shifts (XPS)", "surface": "α-cristobalite SiO₂(101) with 4.9 single silanols per nm²", "species": "What this step leaves on the surface.", "step": "Co-reactant's ligand exchange, on α-cristobalite SiO₂(101) with 4.9 single silanols per nm²: first HfCl₄ binds at O–H and loses Cl as HCl; and in this step H₂O₂ replaces the grafted group's Cl with OOH, releasing HCl", "equation": "O–HfCl₃* + H₂O₂ → O–HfCl₂(OOH)* + HCl", "notation": "A star marks what is bound to the surface. The atoms before a grafted atom count the surface's hydrogens that its ligands have taken, and it may be bonded to more.", "molecules": ["HfCl₄, hafnium tetrachloride", "H₂O₂, hydrogen peroxide", "HCl, hydrogen chloride"], "structure_from": "r²SCAN+rVV10 in our DFT code relaxed it, after a search with a learned potential. In that functional the step's energy is -0.08 eV, where a negative one is downhill. That doesn't show that the step occurs, and the product may have lower forms.", "series": ["Core levels after a step on α-cristobalite SiO₂(101) with 4.9 single silanols per nm²: first MCl₄ binds at O–H and loses Cl as HCl; and in this step H₂O₂ replaces the grafted group's Cl with OOH, releasing HCl, changing the central atom M", "Core levels after a step on α-cristobalite SiO₂(101) with 4.9 single silanols per nm²: first HfL₄ binds at O–H and loses L as HL; and in this step H₂O₂ replaces the grafted group's L with OOH, releasing HL, changing the ligand L", "Core levels after a step on α-cristobalite SiO₂(101) with 4.9 single silanols per nm²: first HfCl₄ binds at O–H and loses Cl as HCl; and in this step HY replaces the grafted group's Cl with Y, releasing HCl, changing the molecule HY"], "slab": "The slab was cut from the bulk crystal, with two sheets of tetrahedra. Its lowest layers are held at the bulk's places, and their cut bonds are capped with H. Its top was annealed with the learned potential PET-MAD-S 1.6, and r²SCAN+rVV10 then chose among several forms. Here its cell has 66 O, 32 Si, 16 H, Hf and 2 Cl in all, on 1.63 nm², which makes 0.61 of the added species per nm².", "definition": "A binding energy is the energy that takes one electron out of that atom's core shell, with the other electrons relaxed and the nuclei held, as in the main line of an X-ray photoelectron spectrum (XPS). It counts from the clean face's vacuum level, with the substrate's own lines held where they are on the clean face, as spectra are aligned in practice. A measured spectrum counts from the sample's Fermi level, and so lies several eV lower, so it's the distances between the lines here, the substrate's included, that compare with one. A shift is this line less the other, so that a positive one is a higher binding energy. Its initial-state part is the change in the depth of the shell's Kohn–Sham level without a hole, and its final-state part is the rest, which is negative where the hole is better screened. Satellites, multiplets and vibrations are left out.", "method": "Plane-wave PAW DFT in VASP 6.6.1, in r²SCAN, HSE06 and PBEsol, all on that one structure, with a cutoff of 450 eV, real-space projectors, Gaussian smearing of 0.05 eV, the Γ point, and the Coulomb kernel cut off across the vacuum. The PAW files are O, Si_GW, H, Hf_sv_GW and Cl_GW. Each energy is the difference of two self-consistent total energies, with and without the hole (ΔSCF). The hole is spherical and has no spin, and the rest of the core is frozen. The runs have no spin. The electron leaves the slab. Our own classical correction turns the thin slab, with a hole in every cell, into a thick solid with one hole. It treats the hole as a charge in a layered dielectric (after Komsa and Pasquarello, Phys. Rev. Lett. 110, 095505, 2013), whose permittivity is the slab's own answer to a field in r²SCAN. With a hole the bands' fillings are held, with few or no empty bands, so VASP's warnings of too few bands and of their order are expected. The energy is minimised until a step gains under 3 meV, or for at most 16 steps (twice, if those still gain over 30), in PBEsol from the ground state's orbitals, and then in each other functional from the last one's. That aims at the state which grows out of the ground state, though where the hole pulls an empty level down, electrons can drift into it. Charges are Bader's, from critic2, and count the hole's own. They're only a rough guide to a shift, since a hole makes its atom's basin swell, and the border between two atoms of one element moves easily. So a species' gain of Bader electrons overstates what the hole draws from the slab, most of all where its atom is bonded to the surface. A bond here is a distance within about 0.4 Å of the sum of two covalent radii.", "scale": "The calculation gives only differences, so each functional is made to match one measured line of each element, which no shift depends on: Hf 4f7/2 at 14.2 eV from the Fermi level in hafnium (as given by the X-Ray Data Booklet), with HSE06 made to match r²SCAN on HfCl4 gas instead; Cl 2p3/2 at 207.39 eV in HCl gas (as given by Beach, 1985); O 1s at 539.9 eV in H2O gas (as given by Ozaki et al., 2016); Si 2p3/2 at 107.1 eV in SiH4 gas (our estimate from the 107.3 eV that Ozaki et al., 2016 give for Si 2p, which we take for the doublet's centre). ", "known_errors": "Our lab check was on OH, water and small molecules on oxides, half of them on TiO₂. r²SCAN missed 14 measured shifts between two lines of one element in one sample by 0.30 eV on average, or 11% of their mean size (HSE06 by 0.31 eV and PBEsol by 0.29 eV), and by 1.1 at most, and had the right sign in 14 of the 14 of 0.2 eV or more. It missed 4 distances between lines of unlike elements by 0.34 eV on average, or 0.16% (HSE06 by 0.26 eV and PBEsol by 0.53 eV), and by 0.5 at most. That met our own marks. It had no case like this one, with such a species on this sort of substrate, so these values' errors may be larger. A transition metal's own line in a compound is less sure: r²SCAN missed 6 measured shifts of Ti, Cr, Fe and Co between gases by 0.45 eV on average, or 18% (HSE06 by 0.30 eV). The scale of Hf is set in a metallic crystal, and carries over to other materials less well. On such scales r²SCAN's binding energies of gases were off from measurements by -0.1 to +0.1 eV for Sn, -1.2 to -0.3 eV for Ti, -1.1 to -0.3 eV for Cr, +0.3 to +0.4 eV for Fe and +0.2 to +0.9 eV for Co (at most 0.3%), and no other element was tested. A distance between such a line and another element's has that error too, and shifts between like compounds should be surer. On the molecules by which we chose the PAW files, r²SCAN's shifts differed on average from those of all-electron PySCF, whose whole core relaxes, by 0.04 eV for Hf (2%; 3 molecules; 0.25 eV in the final-state part alone), 0.09 eV for Cl (3%; 7 molecules; 0.03 eV in the final-state part alone), 0.03 eV for O (2%; 8 molecules; 0.05 eV in the final-state part alone) and 0.18 eV for Si (7%; 6 molecules; 0.11 eV in the final-state part alone). In tests on a few insulators and semiconductors, a line moved by 0.03 eV on average and 0.16 at most with the holes twice as far apart, at the same coverage (21 holes, in PBEsol); by 0.03 eV on average and 0.10 at most with a thicker slab (9 holes, in PBEsol); by 0.01 eV on average and 0.08 at most with a finer k-mesh (15 holes, in PBEsol); by 0.03 eV on average and 0.13 at most with a cutoff of 600 eV and exact projectors (9 holes, in r²SCAN). Between our thin slabs of one compound, the distance of the substrate's own lines from each other varies by up to about 0.4 eV (0.7 in SrTiO₃). No shift of a surface species from a free molecule was checked against measurements, and such a one also has the error of the face's vacuum level. The lines are for this coverage, and include the field of the species in the other cells. In three PBEsol tests outside metals, a quarter of the coverage moved a line by 0.14 to 0.37 eV, or 14 to 27% of the species' change to the vacuum level. A line also depends on its structure: bonds 0.02 Å shorter moved one molecule's Hf 4f by 0.22 eV.", "substrate": {"about": "Its own lines are of a hole on one atom near the clean slab's middle, which is only 4 Å under its outermost atoms, moved by their initial-state shifts to the mean of that element's atoms there.", "binding_energy_eV": {"Si 2p3/2": {"r²SCAN": 108.64, "HSE06": 108.69, "PBEsol": 108.4}, "O 1s": {"r²SCAN": 537.97, "HSE06": 537.95, "PBEsol": 537.94}}, "electronic_permittivity_in_the_slab's_middle_in_r²SCAN": 2.2, "change_of_the_vacuum_level_from_the_clean_face's_in_r²SCAN_eV": 0.01}, "lines": [{"line": "Hf 4f7/2", "atom": "Hf1", "which_is": "Hf in Cl2HHfO2, bonded to 2 O and 2 Cl, and to 2 O of the surface", "atoms_like_it_with_itself": 1, "bond_lengths_ang": {"O": [2.04, 2.26], "Cl": [2.35, 2.41], "surface O": [1.93, 2.32]}, "height_over_the_clean_face's_outermost_heavy_atom_ang": 1.2, "binding_energy_eV": {"r²SCAN": 23.23, "HSE06": 23.27, "PBEsol": 22.79}, "shifts": [{"from": "free HfCl4's Hf bonded to 4 Cl", "eV": {"r²SCAN": -1.04, "HSE06": -1.0, "PBEsol": -1.1}, "initial-state_part_in_r²SCAN_eV": -0.55, "final-state_part_in_r²SCAN_eV": -0.49}], "in_r²SCAN": {"bader_charge_without_and_with_the_hole_e": [2.53, 2.62], "species'_gain_of_bader_electrons_with_the_hole": 0.31, "correction_for_the_hole's_images_already_included_eV": 2.21}}, {"line": "Cl 2p3/2", "atom": "Cl2", "which_is": "Cl in Cl2HHfO2, bonded to Hf", "atoms_like_it_with_itself": 2, "bond_lengths_ang": {"Hf": [2.35]}, "height_over_the_clean_face's_outermost_heavy_atom_ang": 3.0, "binding_energy_eV": {"r²SCAN": 204.81, "HSE06": 204.85, "PBEsol": 204.83}, "shifts": [{"from": "free HfCl4's Cl bonded to Hf", "eV": {"r²SCAN": -1.32, "HSE06": -1.3, "PBEsol": -1.31}, "initial-state_part_in_r²SCAN_eV": -0.81, "final-state_part_in_r²SCAN_eV": -0.51}], "in_r²SCAN": {"bader_charge_without_and_with_the_hole_e": [-0.63, 0.1], "species'_gain_of_bader_electrons_with_the_hole": 0.15, "range_of_the_like_atoms'_initial-state_shifts_from_this_one_eV": [0.0, 0.06], "correction_for_the_hole's_images_already_included_eV": 2.31}}, {"line": "O 1s", "atom": "O3", "which_is": "O in Cl2HHfO2, bonded to O and Hf", "atoms_like_it_with_itself": 1, "bond_lengths_ang": {"O": [1.48], "Hf": [2.04]}, "hydrogen_bonds": ["accepted from O, 1.86 Å from the H"], "height_over_the_clean_face's_outermost_heavy_atom_ang": 1.4, "doubt": "Its energy was slow to settle, probably as electrons drifted into a level that the hole pulls down. So every functional's value may include some or all of that transfer, and a measured line may be split, or lie higher. ", "binding_energy_eV": {"r²SCAN": 539.16, "HSE06": 539.27, "PBEsol": 539.25}, "shifts": [{"from": "the substrate's own line", "eV": {"r²SCAN": 1.19, "HSE06": 1.32, "PBEsol": 1.31}, "initial-state_part_in_r²SCAN_eV": 1.53, "final-state_part_in_r²SCAN_eV": -0.34}, {"from": "free H2O2's O bonded to H and O", "eV": {"r²SCAN": -1.71, "HSE06": -1.62, "PBEsol": -1.72}, "initial-state_part_in_r²SCAN_eV": 0.49, "final-state_part_in_r²SCAN_eV": -2.2}], "in_r²SCAN": {"bader_charge_without_and_with_the_hole_e": [-0.57, -0.26], "species'_gain_of_bader_electrons_with_the_hole": 0.18, "correction_for_the_hole's_images_already_included_eV": 2.23}}, {"line": "O 1s", "atom": "O4", "which_is": "O in Cl2HHfO2, bonded to H, O and Hf", "atoms_like_it_with_itself": 1, "bond_lengths_ang": {"H": [0.97], "O": [1.48], "Hf": [2.26]}, "height_over_the_clean_face's_outermost_heavy_atom_ang": 2.4, "doubt": "Its energy was slow to settle, probably as electrons drifted into a level that the hole pulls down. So every functional's value may include some or all of that transfer, and a measured line may be split, or lie higher. ", "binding_energy_eV": {"r²SCAN": 540.91, "HSE06": 540.95, "PBEsol": 540.95}, "shifts": [{"from": "the substrate's own line", "eV": {"r²SCAN": 2.94, "HSE06": 3.0, "PBEsol": 3.0}, "initial-state_part_in_r²SCAN_eV": 2.97, "final-state_part_in_r²SCAN_eV": -0.03}, {"from": "free H2O2's O bonded to H and O", "eV": {"r²SCAN": 0.03, "HSE06": 0.06, "PBEsol": -0.02}, "initial-state_part_in_r²SCAN_eV": 1.93, "final-state_part_in_r²SCAN_eV": -1.9}], "in_r²SCAN": {"bader_charge_without_and_with_the_hole_e": [-0.7, -0.5], "species'_gain_of_bader_electrons_with_the_hole": 0.2, "correction_for_the_hole's_images_already_included_eV": 2.24}}, {"line": "O 1s", "atom": "O5", "which_is": "surface O bonded to H and Si, and to Hf of the species", "atoms_like_it_with_itself": 1, "bond_lengths_ang": {"H": [0.98], "Si": [1.68], "species Hf": [2.32]}, "hydrogen_bonds": ["donated to O, 2.11 Å from the H"], "height_over_the_clean_face's_outermost_heavy_atom_ang": -0.1, "binding_energy_eV": {"r²SCAN": 539.44, "HSE06": 539.46, "PBEsol": 539.33}, "shifts": [{"from": "the substrate's own line", "eV": {"r²SCAN": 1.47, "HSE06": 1.51, "PBEsol": 1.39}, "initial-state_part_in_r²SCAN_eV": 1.35, "final-state_part_in_r²SCAN_eV": 0.12}], "in_r²SCAN": {"bader_charge_without_and_with_the_hole_e": [-1.47, null], "correction_for_the_hole's_images_already_included_eV": 2.07}}, {"line": "O 1s", "atom": "O6", "which_is": "surface O bonded to Si, and to Hf of the species", "atoms_like_it_with_itself": 1, "bond_lengths_ang": {"Si": [1.62], "species Hf": [1.93]}, "height_over_the_clean_face's_outermost_heavy_atom_ang": -0.3, "binding_energy_eV": {"r²SCAN": 537.32, "HSE06": 537.3, "PBEsol": 537.33}, "shifts": [{"from": "the substrate's own line", "eV": {"r²SCAN": -0.65, "HSE06": -0.65, "PBEsol": -0.61}, "initial-state_part_in_r²SCAN_eV": -0.03, "final-state_part_in_r²SCAN_eV": -0.62}], "in_r²SCAN": {"bader_charge_without_and_with_the_hole_e": [-1.43, -0.82], "correction_for_the_hole's_images_already_included_eV": 2.09}}], "agreement_of_the_functionals": {"shifts_whose_sign_they_agree_on": 7, "shifts_whose_sign_they_disagree_on": 0, "other_shifts_within_0.1_eV_of_zero_in_one_or_more": 1, "their_mean_span": "0.08 eV, or 6% of the shifts' mean size"}, "clean_face's_top_atoms'_binding_energies_in_r²SCAN_eV": ["O bonded to H and Si, 0.3 Å deep: 538.52", "O bonded to 2 Si, 1.3 Å deep: 538.13", "O bonded to 2 Si, 1.9 Å deep: 538.04", "O bonded to 2 Si, 2.9 Å deep: 537.98"], "structure": {"about": "In Å, with z along the outward normal. The atoms with lines are numbered, and the rest of the species and the slab's nearest atoms follow.", "cell_ang": [[12.857, 0.0, 0.0], [-2.052, 12.692, 0.0], [0.0, 0.0, 22.0]], "atoms": ["Hf1 0.00 0.00 0.00", "Cl2 -1.50 -0.09 1.81", "O3 0.58 -1.95 0.17", "O4 1.42 -1.28 1.19", "O5 1.95 -0.01 -1.26", "O6 -1.18 -0.14 -1.52", "Cl 0.73 2.27 0.37", "H 1.00 -1.58 2.02", "H 2.30 -0.92 -1.30", "Si -1.53 -0.75 -2.98", "Si 2.29 0.86 -2.66", "H 1.64 -3.01 -0.93", "H -1.10 3.18 -0.54", "O 2.51 -0.27 -3.78", "O -0.70 -2.13 -3.12", "O -1.03 0.34 -4.08", "O 0.95 1.70 -2.96", "O 2.30 -3.00 -1.64", "O -3.08 -1.11 -3.21", "O 3.55 1.84 -2.51", "O -1.82 3.50 -1.10", "Si -0.24 1.75 -4.06", "O 4.67 -1.46 -2.93", "Si 3.55 -1.48 -4.09"]}, "run_times": ["the ground state of a slab in VASP, in PBEsol and then r²SCAN and then HSE06, with its answer to a field (117 atoms): 1,766 s on 16 vCPUs (Intel Xeon).", "a core hole of a slab in VASP, in PBEsol and then r²SCAN and then HSE06, 6 runs (117 atoms): 860 to 2,101 s each on 16 vCPUs (AMD EPYC)."]}